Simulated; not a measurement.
{"formula": "C8H6Cl2CuN2", "space_group": "C2/m", "property": "effective masses", "method": {"name": "r²SCAN+rVV10 without spin–orbit coupling or phonons, as the bare bands' conductivity masses, averaged over each edge's carriers at 300 K", "program": "The DFT code and BoltzTraP2 26.3.1", "known_error": "We have no test on magnets or on bands as narrow as its electrons' and holes', whose masses depend strongly on the functional, and whose real carriers often hop as small polarons."}, "notes": ["A carrier's mass is the harmonic mean over directions.", "The distance to the next band is the least at one k-point, among the states within 0.1 eV of the edge.", "The moments are held in their order, which a real crystal may have lost at 300 K. Another order, even of nearly the same energy, can halve or double a heavy mass.", "Values are capped at 50 mₑ. A heavier mass is only rough, and the interpolation's noise can make it far too light.", "The remaining notes are on the crystal's structure and ground state.", "r²SCAN binds monovalent Cu in halides too weakly against divalent Cu and the metal, by 0.3 to 0.5 eV for each Cu atom in our tests against measurement. So it makes the real CuCl, CuBr and CuI unstable, and halides with less Cu too stable.", "Without a U, the gap in r²SCAN+rVV10 of a compound with moments on an open d shell can be several times too narrow.", "r²SCAN+rVV10 can choose the wrong magnetic order, or give one to a crystal that really has none."], "caution": "Some of these results are doubtful; see the notes after them.", "values": {"electron_mass_mₑ": 23, "electron_masses_by_direction_mₑ": {"along b": 9.1, "at 4° from the normal to the bc plane": "over 50", "at 4° from c": "over 50"}, "electron_density_of_states_mass_mₑ": 13, "effective_density_of_conduction_states_at_300_K_per_cm3": 1.1e+21, "distance_to_the_next_conduction_band_of_its_spin_eV": 0.0, "hole_mass_mₑ": 10, "hole_masses_by_direction_mₑ": {"along b": 3.5, "at 3° from the normal to the bc plane": "over 50", "at 3° from c": "over 50"}, "hole_density_of_states_mass_mₑ": 16, "effective_density_of_valence_states_at_300_K_per_cm3": 1.5e+21, "distance_to_the_next_valence_band_of_its_spin_eV": 0.0}, "structure": {"cell": {"a": 12.676, "b": 6.903, "c": 9.74, "beta": 106.98}, "sites": [["Cu", "4i", 0.0436, 0, 0.3444], ["C", "8j", 0.0241, 0.3961, 0.7785], ["C", "8j", 0.0896, 0.2974, 0.8993], ["C", "8j", 0.1097, 0.3981, 0.4388], ["C", "8j", 0.151, 0.3982, 0.0167], ["N", "8j", 0.0423, 0.2969, 0.3351], ["H", "8j", 0.0878, 0.1408, 0.9001], ["H", "8j", 0.1643, 0.3211, 0.5285], ["H", "8j", 0.1981, 0.3203, 0.1113], ["Cl", "4i", 0.1314, 0, 0.6287], ["Cl", "4i", 0.1843, 0, 0.2479]], "relaxed_in": "r²SCAN+rVV10", "starting_structure": "a measured one from the Crystallography Open Database"}, "ground_state": {"method": "r²SCAN+rVV10", "program": "dft", "energy_above_hull_meV_per_atom": 249, "magnetic_order": "antiferromagnetic"}, "notes_on_the_results": {"notes": ["Electrons: 9.07 mₑ along b, 60 at 4° from the normal to the bc plane and 210 at 4° from c, with a harmonic mean of 22.8. Their density-of-states mass, with all bands and valleys, is 12.7 mₑ. At the edge's own wavevector, the next band of its spin lies 0.07 eV higher. Among the states within 0.1 eV of the edge, that vertical distance falls to zero.", "Holes: 3.53 mₑ along b, 150 at 3° from the normal to the bc plane and 300 at 3° from c, with a harmonic mean of 10.2. Their density-of-states mass, with all bands and valleys, is 15.5 mₑ. At the edge's own wavevector, the next band of its spin lies 0.02 eV lower. Among the states within 0.1 eV of the edge, that vertical distance falls to zero.", "The gap of these bands, 1.44 eV, is well under HSE06's, 2.79, but HSE06 can overstate the gaps of such compounds, so either may be the nearer.", "The magnetic cell is twice as large as the crystal's primitive cell. That folds the bands, so the next band can be the same one, brought from another wavevector.", "A check of the slopes at some points suggests that the interpolation makes the electrons about 9% too heavy."]}, "run_times": {"this_property": ["r²SCAN+rVV10 single point with band energies, 8 runs (76 atoms, 60 k-points, spin-polarised): from 59 s (bands at 37 k-points) to 4.8 min (bands at 265 k-points) on 16 vCPUs (AMD EPYC), summing to 23 min.", "BoltzTraP2, band interpolation and Boltzmann transport (76 atoms, 18 bands, 539 irreducible k-points): 6 s on 4 vCPUs (AMD EPYC).", "Together these used 6.2 vCPU-hours."]}}